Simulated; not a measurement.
{"step": "C2H2* → CHC* + H*", "covered_by": "Si*, 15 in the cell, or 13.0 a nm²", "face": "NiSi(111)", "about": "Part of a network of reactions for the thermal atomic layer deposition of NiSi on itself. The slab was cut from the crystal at rev-vdW-DF2's lattice (a = 5.156, b = 3.364, c = 5.600 Å), and is 8.2 Å thick, with its lowest 57% of atoms held and Ni and Si outermost. In rev-vdW-DF2 it had the lowest surface energy, by only 1 to 3%, of 39 endings of 9 low-index faces that aren't polar, each in its smallest cell, at chemical potentials midway between those of the film's equilibria with its two neighbouring solids. In rev-vdW-DF2's tests of this slab with Cl, CO and an adatom, a finer k-mesh than the energies' moved an energy of adsorption by up to 0.01 eV (0.8%), a wider cell (where the site was the same) by 0.009 eV (0.7%), and more held layers by 0.03 eV (2.3%), where the percentages are of those energies' mean size.", "method": "Plane-wave PAW DFT in our DFT code. rev-vdW-DF2 made the structures and vibrations, from starts that learned potentials proposed, and r²SCAN+rVV10, optB88-vdW and RPBE are single points on those structures. optB88-vdW is close kin to rev-vdW-DF2, so their agreement shows little. RPBE has no dispersion, so it binds large fragments too weakly, to the slab and to each other. A star marks what is adsorbed. Energies are electronic, with no zero-point energy unless they say so. PET-MAD ran with D3 dispersion. The slab is Ni42Si48, with its lowest 51 atoms held, in a cell of 1.16 nm² by 25 Å, with a dipole correction. Its k-mesh is 2×2 shifted for structures and 3×3 shifted for energies, which are extrapolated from a Gaussian smearing of 0.2 eV. Each energy had a search for lower electronic states. rev-vdW-DF2's also tested for a magnet, and the other methods have spin only where it found one. In a bond or a structure the slab's atoms are marked (s) and the layer's (l), and z is from the slab's highest atom under the layer alone. Atoms count as bonded within 1.22 times the sum of their covalent radii plus 0.1 Å, and hollows of different stacking aren't told apart. Wavenumbers are with the slab held still, so by the reduced mass the stretch of a bond to one of its atoms is too low, by up to about half where that atom is much the lighter. The layer is held still too, so the stretch of a heavy atom's bond to one of its light atoms can be several times too low. The layer serves as the surface. Its atoms stay near their places in the lowest arrangement found in which all touch the slab, and none of the slab's moves by over about 1.8 Å. Each energy is taken against that layer alone. Whatever the equation names is added to the whole layer. Whether such a layer would form, or last at a process's temperature, isn't tested here. Each reactant and product is at its lowest found, in a cell of its own with the whole layer.", "the_layer_alone_in_rev-vdW-DF2": {"copies_by_their_bonds": {"Si to 2 Si": 6, "Si to 2 Ni and 1 Si": 3, "Si to 1 Ni and 2 Si": 3, "Si to 1 Ni and 1 Si": 3}, "contacts_of_bonding_length_between_copies": {"Si–Si": 21}}, "search": "The learned potential PET-MAD began 18 scans and 40 guesses with the bonds half made, and refined the lowest. DFT tried 1 of its lowest paths, and a lower one may exist. Moves between sites are taken to be faster than the step.", "known_errors": ["Against 15 barriers of small molecules on Ru, Rh, Ir and NiAl, derived from measurements (three are those of functionals that match molecular beams, one of them RPBE), the mean absolute error was 0.41 eV (46% of the mean size) in rev-vdW-DF2, 0.50 (55%) in r²SCAN+rVV10, 0.35 (39%) in optB88-vdW and 0.16 (18%) in RPBE. On average rev-vdW-DF2 put the 7 from the gas 0.56 eV (77%) too low, the 5 splittings on the surface 0.29 eV (31%) too low and the 3 recombinations 0.28 eV (22%) too high. In rev-vdW-DF2, 29 differences between them of over 0.2 eV (0.87 on average) were 58% off, and 86% had the right sign. So rev-vdW-DF2 missed our pass mark (0.2 eV and 25%, with differences under 50% off and 85% right in sign). RPBE met it. Trends between faces are barely tested. No measured case had a halogen, a precursor or a large ligand, or was on Mo or a silicide.", "That check is of clean faces. Among spectators only two values were checked, water's binding among O on Ru and CO's barrier to burning among O on Rh (with 0.44 of a layer, against the measured 0.5), and the mean absolute error was 0.18 eV (20% of the mean size) in rev-vdW-DF2, 0.33 (37%) in r²SCAN+rVV10, 0.18 (21%) in optB88-vdW and 0.27 (30%) in RPBE. These are too few for a pass.", "A lower arrangement may exist. A fragment that is no step's reactant has seldom had such a start.", "Of 161 random states and tops on covered faces, a search twice as long from another seed found one lower by over 0.1 eV for 29 (18%), by 1.12 eV at most, and only a higher one for 25. It found one for 1 of the 2 that had none.", "In 14 random cases with no spin in the narrower cells, VASP's r²SCAN+rVV10 gave the saddles' heights over their two ends within 0.008 eV of this program's on average (1.0% of their mean size), and 0.04 eV at worst."], "outcome": "The top is a saddle that was converged on DFT's forces, with a negative curvature along its mode. DFT relaxations from its two sides gave the structures before and after it. Those could stop at 0.05 eV/Å, so either may be a shelf and no true minimum.", "top_above_the_reactants_eV": {"covered": {"rev-vdW-DF2": 1.66, "r²SCAN+rVV10": 1.84, "optB88-vdW": 1.68, "RPBE": 1.7, "range": "0.18 eV, 10% of their mean size (0.18 eV without RPBE)"}, "clean": {"rev-vdW-DF2": 1.86, "r²SCAN+rVV10": 1.98, "optB88-vdW": 1.9, "RPBE": 2.07}}, "top_above_the_free_molecule_eV": {"covered": {"rev-vdW-DF2": -0.92, "r²SCAN+rVV10": -0.99, "optB88-vdW": -0.83, "RPBE": -0.04, "range": "0.95 eV, 137% of their mean size (0.16 eV without RPBE)", "signs": "agree"}, "clean": {"rev-vdW-DF2": -0.96, "r²SCAN+rVV10": -1.19, "optB88-vdW": -0.82, "RPBE": -0.17}}, "top_above_the_products_eV": {"covered": {"rev-vdW-DF2": 1.1, "r²SCAN+rVV10": 1.24, "optB88-vdW": 1.17, "RPBE": 1.14, "range": "0.14 eV, 12% of their mean size (0.14 eV without RPBE)"}, "clean": {"rev-vdW-DF2": 1.15, "r²SCAN+rVV10": 1.25, "optB88-vdW": 1.21, "RPBE": 1.25}}, "reaction_energy_eV": {"covered": {"rev-vdW-DF2": 0.57, "r²SCAN+rVV10": 0.6, "optB88-vdW": 0.51, "RPBE": 0.56, "range": "0.09 eV, 16% of their mean size (0.09 eV without RPBE)", "signs": "agree"}, "clean": {"rev-vdW-DF2": 0.7, "r²SCAN+rVV10": 0.73, "optB88-vdW": 0.7, "RPBE": 0.82}}, "rise_of_the_top_from_the_clean_face_eV": {"rev-vdW-DF2": 0.04, "r²SCAN+rVV10": 0.2, "optB88-vdW": -0.01, "RPBE": 0.14, "range": "0.21 eV, of values near zero (0.21 eV without RPBE)", "signs": "too near zero to tell"}, "rates": {"about": "By transition-state theory, at kT/h over the highest in free energy of the top and the two sides, with no tunnelling, diffusion or count of equivalent paths. Where two fragments meet, a constant is per site, and is to be multiplied by both coverages. The adsorbate's atoms vibrate harmonically on a rigid slab, with imaginary modes and those under 50 cm⁻¹ raised to that, which understates the entropy of what is loosely bound. They leave out the layer's own vibrations and the entropy of its arrangements.", "°C": [200, 300, 400], "forward": {"rev-vdW-DF2_zero_point_change_to_the_top_eV": -0.18, "rev-vdW-DF2_prefactor_over_the_top_at_300_°C_per_s": "1.4e+13", "log10_rate_constant_per_s": {"rev-vdW-DF2": [-2.7, 0.1, 2.1], "r²SCAN+rVV10": [-4.6, -1.4, 0.8], "optB88-vdW": [-2.9, 0.0, 2.0], "RPBE": [-3.1, -0.2, 1.9], "range": [1.9, 1.5, 1.3], "range_without_RPBE": [1.9, 1.5, 1.3]}}, "backward": {"rev-vdW-DF2_zero_point_change_to_the_top_eV": -0.07, "rev-vdW-DF2_prefactor_over_the_top_at_300_°C_per_s": "7.8e+12", "log10_rate_constant_per_s": {"rev-vdW-DF2": [1.9, 3.9, 5.3], "r²SCAN+rVV10": [0.4, 2.6, 4.2], "optB88-vdW": [1.1, 3.2, 4.7], "RPBE": [1.5, 3.5, 4.9], "range": [1.5, 1.3, 1.1], "range_without_RPBE": [1.5, 1.3, 1.1]}}, "from_the_gas": {"about": "Of an ideal gas that is trapped at every collision, and then either leaves or takes this step, on 15 sites a nm².", "collisions_per_site_and_s_at_10_Pa": [16000.0, 14000.0, 13000.0], "log10_chance_per_collision": {"rev-vdW-DF2": [0.0, 0.0, 0.0], "r²SCAN+rVV10": [0.0, 0.0, 0.0], "optB88-vdW": [0.0, 0.0, 0.0], "RPBE": [-3.1, -3.3, -3.4], "range": [3.1, 3.3, 3.4], "range_without_RPBE": [0.0, 0.0, 0.0]}}}, "in_rev-vdW-DF2": {"apart": {"C2H2*": "C to 2 Si (×2)", "CHC*": "C to 2 Si (×2)", "H*": "H to 1 Si"}, "along_the_path": {"before": {"eV_against_the_top_on_the_structures_mesh": -1.61, "parting_C1–H2_Å": 1.11, "bonded": "C to 2 Si (×2)"}, "top": {"eV_against_the_top_on_the_structures_mesh": 0.0, "parting_C1–H2_Å": 1.94, "bonded": "C to 2 Si (×2); H to 1 Si"}, "after": {"eV_against_the_top_on_the_structures_mesh": -0.99, "parting_C1–H2_Å": 4.34, "bonded": "C to 2 Si (×2); H to 1 Si"}}, "at_the_top": {"bonds_to_the_slab_Å": {"C1–Si(l)": [1.84], "C1–Si(s)": [1.87], "H2–Si(l)": [1.63], "C3–Si(l)": [1.93, 1.96]}, "own_bonds_Å": {"C1–C3": 1.49, "C3–H4": 1.1}, "bader_charge_e": -3.04, "bader_charges_e": {"C1": -1.5, "H2": -0.4, "C3": -1.18, "H4": 0.05}, "work_function_eV": {"the_layer_alone": 4.43, "with_it": 4.28}, "wavenumbers_cm-1": "777i 344 443 509 547 661 762 850 1033 1073 1258 2985", "structure_Å": "C1 0.00 0.00 1.82; H2 -0.36 1.81 2.41; C3 1.24 -0.42 2.52; H4 1.26 -0.35 3.61; Si(s) 0.14 -0.08 -0.05; Si(l) -1.77 -0.45 2.03; Si(l) -0.38 3.39 2.00; Si(l) 1.78 -2.16 1.79; Si(l) 2.61 0.56 1.59"}}, "run_times": ["a search for a fragment's layers with the learned potential PET-MAD (111 atoms): 1,681 s on 16 vCPUs (AMD EPYC).", "anneals by molecular dynamics, and relaxations with a learned potential, and not DFT (105 atoms): 44 s on one shared H100.", "relaxations with a learned potential, and not DFT (105 atoms): 4 s on one shared H100.", "rev-vdW-DF2 relaxation of a slab in our DFT code, 4 runs (105 atoms): 53 to 91 s each on 16 vCPUs (AMD EPYC, Intel Xeon).", "rev-vdW-DF2 single point on a slab in our DFT code, with a search for lower electronic states, 3 runs (105 to 109 atoms): 82 to 577 s each on 16 vCPUs (AMD EPYC, Intel Xeon).", "a search for a fragment's poses with the learned potential PET-MAD (109 atoms): 286 s on 16 vCPUs (Intel Xeon).", "a search for a step's saddles with the learned potential PET-MAD (109 atoms): 513 s on 16 vCPUs (Intel Xeon).", "rev-vdW-DF2 search for a saddle and its ends in our DFT code, with the learned potential PET-MAD choosing the steps (109 atoms): 970 s on 16 vCPUs (AMD EPYC).", "r²SCAN+rVV10 single point on a slab in our DFT code, with a search for lower electronic states, 2 runs (105 to 109 atoms): 137 to 264 s each on 16 vCPUs (AMD EPYC, Intel Xeon).", "optB88-vdW single point on a slab in our DFT code, with a search for lower electronic states, 2 runs (105 to 109 atoms): 40 to 69 s each on 16 vCPUs (AMD EPYC, Intel Xeon).", "RPBE single point on a slab in our DFT code, with a search for lower electronic states, 2 runs (105 to 109 atoms): 33 to 90 s each on 16 vCPUs (AMD EPYC, Intel Xeon).", "rev-vdW-DF2 force constants of an adsorbate by finite differences in our DFT code (109 atoms): 1,063 s on 16 vCPUs (Intel Xeon)."]}